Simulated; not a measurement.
{"formula": "Pt4Sn5", "space_group": "P6_3/mmc", "property": "plasma frequency and Fermi velocity", "method": {"name": "r²SCAN", "program": "The DFT code and BoltzTraP2 26.3.1", "known_error": "In our tests on 28 metals, its plasma frequencies missed the measured ones by 13% in the median and were mostly too high, most of all in the magnets Fe and FeSn, at 1.7 and 2.6 times the measured."}, "notes": ["BoltzTraP2 interpolated the bands from 384 irreducible k-points. The sums over the Fermi surface are at 300 K, without spin–orbit coupling. The plasma frequency is Drude's, unscreened. All electrons are taken to have one mean free path λ, which isn't calculated. Correlations that make electrons heavier are left out."], "structure": {"cell": {"a": 4.259, "c": 24.129}, "sites": [["Pt", "4f", "1/3", "2/3", 0.5798], ["Pt", "4f", "1/3", "2/3", 0.694], ["Sn", "2c", "1/3", "2/3", 0.25], ["Sn", "4e", 0, 0, 0.1409], ["Sn", "4f", "1/3", "2/3", 0.0387]], "relaxed_in": "r²SCAN", "starting_structure": "a calculated one from the Open Quantum Materials Database"}, "values": {"plasma_frequency_eV": 6.07, "rms_fermi_velocity_1e5_m_per_s": 9.89, "resistivity_times_mean_free_path_1e-16_ohm_m2": 13.4, "lowest_plasma_frequency_eV": 4.17, "highest_plasma_frequency_eV": 6.82, "resistivity_times_mean_free_path_along_best_axis_1e-16_ohm_m2": 10.5, "resistivity_times_mean_free_path_along_worst_axis_1e-16_ohm_m2": 29.3}, "ground_state": {"method": "r²SCAN", "program": "dft", "energy_above_hull_meV_per_atom": 16, "magnetic_order": "none"}, "notes_on_the_results": {"notes": ["The plasma frequency is 6.82 eV in the ab plane and 4.17 along c, with a root mean square of 6.07. On their own k-mesh, these sums have 0.30 states per eV and atom at the Fermi level.", "The resistivity times λ is 10.5 × 10⁻¹⁶ Ω m² in the ab plane and 29.3 along c, with a harmonic mean of 13.4."]}, "run_times": {"this_property": ["r²SCAN single point with band energies, 7 runs (18 atoms, 162 k-points): from 14 s (bands at 32 k-points) to 92 s (bands at 320 k-points) on 16 vCPUs (Intel Xeon), summing to 5.4 min.", "BoltzTraP2, band interpolation and Boltzmann transport, 4 runs (18 atoms, 16 bands): from 8 s (156 irreducible k-points) to 10 s (384 irreducible k-points) on 4 vCPUs (AMD EPYC), summing to 37 s.", "Together these used 89 vCPU-minutes."]}}